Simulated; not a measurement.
{"formula": "FeGa2TeO8", "space_group": "Cmmm", "property": "electric field gradients and quadrupole couplings", "method": {"name": "r²SCAN+U (U = 2.5 eV on Fe)", "program": "dft", "known_error": "In our tests on 74 crystals, none a known magnet or with a U, 83 quadrupole couplings lay typically 10% from the measured ones, but small ones can be far off, and in four salts with nearly degenerate d orbitals Fe's Mössbauer splittings were mostly 1.6 to 3 times too large."}, "notes": ["The gradients are for atoms at rest. Vzz is the tensor's principal value of largest size. A coupling is the size of eQVzz/h, for the isotope's tabulated quadrupole moment Q (Stone, IAEA, INDC(NDS)-0833, 2021). A site's number counts its element's sites in the structure's order.", "Spin–orbit coupling is left out, which can move the gradients at and beside Te. In our tests it moved some heavy elements' by next to nothing, and Bi's in Bi₂Se₃ by over half.", "The gradients are those of the magnetic state, whose order, uneven filling of the orbitals or slight distortion can give a site a gradient or an asymmetry that the structure's symmetry forbids. Where it makes a site's atoms differ, the largest is given. An NQR line leaves out the hyperfine field of that order, which would split it.", "The remaining notes are on the crystal's structure and ground state.", "r²SCAN+U can choose the wrong magnetic order, or give one to a crystal that really has none."], "caution": "Some of these results are doubtful; see the notes after them.", "structure": {"cell": {"a": 6.261, "b": 6.53, "c": 6.051}, "sites": [["Fe", "2a", 0, 0, 0], ["Ga", "4l", 0, 0.5, 0.2462], ["Te", "2d", 0, 0, 0.5], ["O", "4g", 0.301, 0, 0], ["O", "4h", 0.3046, 0, 0.5], ["O", "8n", 0, 0.1928, 0.2585]], "relaxed_in": "r²SCAN+U (U = 2.5 eV on Fe)", "starting_structure": "a calculated one from the Alexandria database"}, "values": {"sites": {"Fe": {"Vzz_1e21_V_per_m2": 2.25, "asymmetry": 0.22}, "Ga": {"Vzz_1e21_V_per_m2": -3.45, "asymmetry": 0.8, "Vzz_axis": "along c", "isotope": "69Ga", "quadrupole_coupling_size_MHz": 14.3, "highest_NQR_line_MHz": 7.87}, "Te": {"Vzz_1e21_V_per_m2": 1.53, "asymmetry": 0.36}, "O1": {"Vzz_1e21_V_per_m2": 11.2, "asymmetry": 0.97, "isotope": "17O", "quadrupole_coupling_size_MHz": 6.94, "highest_NQR_line_MHz": 1.85}, "O2": {"Vzz_1e21_V_per_m2": 10.9, "asymmetry": 0.99, "isotope": "17O", "quadrupole_coupling_size_MHz": 6.73, "highest_NQR_line_MHz": 1.78}, "O3": {"Vzz_1e21_V_per_m2": -11.5, "asymmetry": 0.85, "isotope": "17O", "quadrupole_coupling_size_MHz": 7.13, "highest_NQR_line_MHz": 1.93}}}, "ground_state": {"method": "r²SCAN+U", "program": "dft", "energy_above_hull_meV_per_atom": 83, "magnetic_order": "antiferromagnetic", "kind_of_order_is_decided_in_this_method": false}, "notes_on_the_results": {"notes": ["By Löwdin's projections, Ga's p orbital along the axis of Vzz holds 0.43 electrons, and the two across it 0.43 each on average. These counts move charge from anions to cations, so they compare only between sites with like neighbours, and to about 0.03 electron. In our tests an imbalance of under 0.2 electron followed the gradient poorly.", "At Fe, Te, O1, O2 and O3, a coarser mesh of k-points may change the gradient by up to a quarter, or by 0.04 × 10²¹ V/m² where it is small.", "Where the asymmetry is near 1, Vzz's sign and axis say little.", "The remaining notes are on the crystal's structure and ground state.", "The magnetic order is undecided, since the lowest states are too close to rank with confidence.", "The electrons with a U may settle in several states, and this is the lowest that a search found in this cell.", "The ground state's Fermi level lies about 1.2 eV below a gap of about 1.0 eV, with 2 holes between them for every 24 atoms.", "The crystal comes out as a metal with its U, which suits insulators: a U favours moments, and an order of charges or orbitals that would open a gap can be missed."]}, "run_times": {"this_property": ["r²SCAN+U single point with electric field gradients, 2 runs (24 atoms, spin-polarised): 33 s (384 k-points) and 65 s (784 k-points) on 16 vCPUs (AMD EPYC).", "r²SCAN+U single point (24 atoms, 384 k-points, spin-polarised): 38 s on 16 vCPUs (AMD EPYC).", "Together these used 36 vCPU-minutes."]}}